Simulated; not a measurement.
{"formula": "Na2USnTe4", "space_group": "P2/m", "property": "relaxed structure and formation energy", "method": {"name": "r²SCAN+rVV10", "program": "dft", "known_error": "On compounds of Pa to Cm in our tests, with or without rVV10, it missed over 50 measured formation enthalpies by 0.07 to 0.08 eV per atom and 147 volumes by 2.2% on average. Its competing phases and elements may have used any of our builds. Put on one zero, their energies agreed within 0.13 meV per atom in nine of ten, but about one magnetic run in fifty ended in another state."}, "notes": ["A learned potential took the relaxation's first steps, and DFT finished it. No distortion of lower symmetry was looked for, except any that an order of spins or orbitals brings, so the crystal may be unstable against one.", "The hull is built from a list of measured and predicted phases of these elements, in the same method. Most of those were relaxed by a learned potential and then loosely by DFT, which in a few left the potential's cell as it was.", "In our tests the cohesive energies of Th to Cm missed by up to 1 eV per atom.", "A label such as Na1 counts that element's sites, in the structure's order.", "The formation energy is relative to bcc Na, α-U, grey Sn and trigonal Te.", "Our list of phases has no other structure of this formula, so none was compared.", "A partly filled 5f shell has several states in r²SCAN, and a calculation can end in one that is up to 0.1 eV per atom above the lowest, with another gap and another ranking of the magnetic orders.", "The moments on uranium are the spins alone, without the orbital moment, which opposes the spin and is usually as large or larger. The real moments on uranium, and their order, may be quite different, or they may vanish.", "Uranium has no stable isotope, so this crystal is radioactive.", "r²SCAN+rVV10 can choose the wrong magnetic order, or give one to a crystal that really has none."], "caution": "Some of these results are doubtful; see the notes after them.", "structure": {"cell": {"a": 7.696, "b": 4.487, "c": 7.865, "beta": 109.11}, "sites": [["Na", "1a", 0, 0, 0], ["Na", "1f", 0, 0.5, 0.5], ["U", "1e", 0.5, 0.5, 0], ["Sn", "1g", 0.5, 0, 0.5], ["Te", "2m", 0.2641, 0, 0.7595], ["Te", "2n", 0.2654, 0.5, 0.2428]], "relaxed_in": "r²SCAN+rVV10", "before_relaxation": {"source": "a calculated one from the Alexandria database", "space_group": "P2/m", "cell": {"a": 7.81, "b": 4.501, "c": 7.946, "beta": 108.93}, "sites": [["Na", "1a", 0, 0, 0], ["Na", "1f", 0, 0.5, 0.5], ["U", "1e", 0.5, 0.5, 0], ["Sn", "1g", 0.5, 0, 0.5], ["Te", "2m", 0.2697, 0, 0.7636], ["Te", "2n", 0.2682, 0.5, 0.2422]]}}, "values": {"formation_energy_eV_per_atom": -0.902, "energy_above_hull_meV_per_atom": 12, "cohesive_energy_eV_per_atom": 3.62, "band_gap_eV": 0.24, "gap_is_direct": true, "least_direct_gap_eV": 0.24, "density_g_per_cm3": 5.91, "volume_Å3_per_atom": 32.08, "magnetic_order": "ferromagnetic", "kind_of_order_is_decided_in_this_method": false, "net_moment_μB_per_formula_unit": 2.0, "dimensions_of_bonding": 3, "is_polar": false, "nearest_neighbours_Å": {"U–Te": 3.03, "Sn–Te": 3.14, "Na–Te": 3.2}, "neighbours": {"Na1": "6 Te (2 at 3.20 and 4 at 3.21 Å) [NaTe₆ octahedron]", "Na2": "6 Te (4 at 3.26 and 2 at 3.31 Å) [NaTe₆ octahedron]", "U": "6 Te (2 at 3.03 and 4 at 3.11 Å) [UTe₆ octahedron]", "Sn": "6 Te (2 at 3.14 and 4 at 3.16 Å) [SnTe₆ octahedron, angles 85 to 95°]", "Te1": "2 U at 3.11 Å, 1 Sn at 3.14 Å and 3 Na (1 at 3.20 and 2 at 3.26 Å)", "Te2": "1 U at 3.03 Å, 2 Sn at 3.16 Å and 3 Na (2 at 3.21 and 1 at 3.31 Å)"}, "lowest_mixture_of_other_formulas": [{"formula": "Na2UTe3", "space_group": "C2/m", "share_of_atoms": 0.75, "formation_energy_eV_per_atom": -1.124, "structure_is_by_analogy": true}, {"formula": "SnTe", "space_group": "Fm-3m", "share_of_atoms": 0.25, "formation_energy_eV_per_atom": -0.283, "structure_is_from": "the Materials Project"}], "energy_above_that_mixture_meV_per_atom": 12}, "notes_on_the_results": {"notes": ["Through its 6 Te, Na1 shares edges with 6 Na, 4 U and 2 Sn, and corners with 6 Sn. Through its 6 Te, Na2 shares edges with 6 Na, 2 U and 4 Sn, and corners with 6 U. Through its 6 Te, U shares edges with 6 Na, 2 U and 4 Sn, and corners with 6 Na. Through its 6 Te, Sn shares edges with 6 Na, 4 U and 2 Sn, and corners with 6 Na.", "The magnetic order is undecided, since the states that were compared may fill their orbitals differently.", "The band gap is direct, at the zone-boundary point k = (0, 0.5, 0). Both edges of the gap belong to the majority spin. The conduction bands are as low at the zone-boundary point k = (0.5, 0.5, 0), to within 0.01 eV. Spin–orbit coupling, which is left out, splits the 5f bands of uranium, and may change the band gap markedly. Here k is in the reciprocal axes of the conventional cell.", "Its bands and formation energy have no values with spin–orbit coupling, since the further runs for that didn't find the crystal's gap again, even without the coupling. Those runs have no gap, with the coupling or without it.", "In r²SCAN+rVV10, a gap as narrow as this crystal's is often half the real one, or less."]}, "run_times": {"relaxation_and_ground_state": ["The learned potential PET-OMat, first guess at the structure, which DFT may not use (8 atoms): 11 s on 4 vCPUs (AMD EPYC).", "r²SCAN+rVV10 single point, 7 runs (8 atoms, spin-polarised): from 24 s (48 k-points, light settings) to 48 s (72 k-points, light settings) on 4 vCPUs (Intel Xeon), summing to 3.9 min.", "r²SCAN+rVV10 single point, 14 runs (spin-polarised): from 11 s (16 atoms, 24 k-points, light settings) to 38 s (32 atoms, 18 k-points, light settings) on 16 vCPUs, summing to 4.9 min.", "r²SCAN+rVV10 relaxation, 4 runs (spin-polarised): from 2.8 min (8 atoms, 144 k-points, 4 steps) to 17 min (16 atoms, 48 k-points, 4 steps) on 16 vCPUs (Intel Xeon), summing to 31 min.", "r²SCAN+rVV10 single point (8 atoms, 54 k-points, light settings): 34 s on 4 vCPUs (Intel Xeon).", "r²SCAN+rVV10 single point, 2 runs (16 atoms, 84 k-points, spin-polarised): 8.0 to 8.6 min each on 16 vCPUs (Intel Xeon).", "r²SCAN+rVV10 single point with band energies, 3 runs (8 atoms, spin-polarised): from 23 s (168 k-points, bands at 22 k-points) to 38 s (168 k-points, bands at 165 k-points) on 16 vCPUs (Intel Xeon), summing to 84 s.", "r²SCAN+rVV10+SOC single point with band energies (8 atoms, 54 k-points, bands at 16 k-points): 32 s on 16 vCPUs (Intel Xeon).", "Together these used 15 vCPU-hours."]}}